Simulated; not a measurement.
{"formula": "Sr2MgAu3As4", "space_group": "P-4m2", "property": "Mössbauer parameters", "of": {"nucleus": "197Au"}, "method": {"name": "r²SCAN", "program": "dft", "known_error": "Those of linear gold(I) were 11 to 38% too small, and those of square-planar gold(III) up to 1.9 mm/s off, most of all where the measured one is near zero."}, "notes": ["Spin–orbit coupling is left out, which can move the gradients at and beside Au. In our tests it moved some heavy elements' by next to nothing, and Bi's in Bi₂Se₃ by over half."], "structure": {"cell": {"a": 4.491, "c": 11.09}, "sites": [["Sr", "2g", 0, 0.5, 0.2616], ["Mg", "1a", 0, 0, 0], ["Au", "1b", 0.5, 0.5, 0], ["Au", "2g", 0, 0.5, 0.6322], ["As", "1c", 0.5, 0.5, 0.5], ["As", "1d", 0, 0, 0.5], ["As", "2g", 0, 0.5, 0.8619]], "relaxed_in": "r²SCAN", "starting_structure": "a calculated one from the Alexandria database"}, "values": {"sites": {"Au1": {"isomer_shift_mm_per_s": null, "quadrupole_splitting_mm_per_s": -0.31, "Vzz_1e21_V_per_m2": -2.96, "asymmetry": 0, "Vzz_axis": "along c"}, "Au2": {"isomer_shift_mm_per_s": null, "quadrupole_splitting_mm_per_s": -1.12, "Vzz_1e21_V_per_m2": -10.5, "asymmetry": 0.0, "Vzz_axis": "along c (towards a neighbouring As)"}}}, "ground_state": {"method": "r²SCAN", "program": "dft", "energy_above_hull_meV_per_atom": 107, "magnetic_order": "none"}, "notes_on_the_results": {"notes": ["The parameters are for atoms at rest. Velocities are for the γ ray of 77.3 keV. The splitting has the sign of eQVzz, for the ground level's tabulated quadrupole moment Q of +547 mb (Stone, IAEA, INDC(NDS)-0833, 2021). A site's number counts its element's sites in the structure's order.", "At Au1 the isomer shift comes out as +0.60 mm/s.", "At Au2 the isomer shift comes out as +1.82 mm/s.", "By Löwdin's projections in the DFT code, Au1's d orbitals hold 9.74 electrons, and dxy + dx²−y² − (dxz + dyz)/2 − dz² is 0.00, with z along the axis of Vzz; Au2's d orbitals hold 9.60 electrons, and dxy + dx²−y² − (dxz + dyz)/2 − dz² is 0.00, with z along the axis of Vzz. These counts move charge from anions to cations, so they compare only between sites with like neighbours, and to about 0.03 electron. A positive imbalance makes Vzz more positive, but uneven p orbitals, which aren't counted, often outweigh it.", "The isomer shift is against a source in Pt, from the density at the nucleus by a straight line that is fitted to the measured shifts of 12 sites. It misses those by nearly a fifth of their range, so the shift isn't given as a value."]}, "run_times": {"this_property": ["r²SCAN single point with electric field gradients (10 atoms, 1,690 k-points): 3.8 min on 4 vCPUs (Intel Xeon).", "r²SCAN single point with electric field gradients on a coarser k-mesh as a check (10 atoms, 784 k-points): 74 s on 4 vCPUs (Intel Xeon).", "r²SCAN single point (10 atoms, 384 k-points): 24 s on 4 vCPUs (AMD EPYC).", "Together these used 22 vCPU-minutes."]}}